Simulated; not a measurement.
{"material": "amorphous SiO₂/largely crystalline HfO₂ with an oxide layer of 75% Ge and 25% Pm", "family": "dipole layers between amorphous silica and largely crystalline hafnia", "design": {"dopant": "Ge", "codopant": "Pm", "share": 25}, "added_cations_1e14_per_cm2": {"Ge": 5.44, "Pm": 1.81}, "method": "Learned potentials made this structure. NEP89 quenched the two films, and PET-MAD relaxed them, and then, with every mass set to 25 u, melted the middle of the stack at 5000 K, held it at 3200 K for 4.5 ps, cooled it to 1400 K in 9 ps and then to 100 K, and relaxed it. r²SCAN in our DFT code at 500 eV (PAW, Γ point, dipole correction) then relaxed it for up to 12 steps, towards 0.12 eV/Å. Atoms tagged 0 stayed where the potentials put them, and those tagged 2 moved as one body. The undoped stacks' and crystalline oxides' values were calculated beforehand in our DFT code, with the same PAW files. A threshold shift is the vacuum step of a blank, which is the same stack with a layer of HfO₂, less this stack's. The learned potential is poor for open 4f shells, so it melted La in place of Pm, and only the DFT relaxation tells the two apart. There Pm is trivalent, with its 4f electrons held in the core, so their levels are left out of the gap.", "check_against_measurements": "This method missed its check: for six elements, differences between mean shifts were 0.32 V off, where 0.25 was allowed and predicting no change gives 0.44. That supports a large change's direction, and not its size. The other quantities are unchecked. No measured shift was compared for Ge. No measured shift was compared for Pm.", "limits": "There is no silicon channel, gate metal or fixed charge, and the layer was put at the interface by hand. The potentials have no explicit long-range electrostatics. PET-MAD's energies favour large dipoles more than r²SCAN's do, so it probably exaggerates differences between layers. The slab's free faces can set its gap. The melt's height is fixed by an assumed volume for each oxide, which the added thickness mostly repeats.", "note": "This is one small glass. Its step scatters from glass to glass by 0.6 to 1.2 V, depending on the layer, so only the mean of many is a prediction. A state's shares are as our DFT code divides it among the atoms, and another division would give other shares.", "caution": "Some of these results are doubtful; see the notes after them.", "zero_of_the_shifts": "The blank only adds HfO₂ to HfO₂, which should shift nothing, yet its vacuum step lies 0.26 ± 0.05 V from that of the stack with no layer, for an unknown cause. So the zero of these shifts is unsure by about that much, and those from the blank were mostly more negative than the measured ones. This layer's mean shift is negative from the blank and positive from the stack with no layer, so the calculation doesn't show which way it moves a threshold.", "threshold_shift_of_all_cells_V": {"mean": -0.128, "standard_error": 0.075, "cells": 126, "mean_from_the_stack_with_no_layer": 0.147}, "r2SCAN": {"vacuum_step_hafnia_less_silica_eV": -4.345, "slab_gap_eV": 0.532, "highest_filled_state_shares": {"O": 0.95, "Si": 0.04, "Hf": 0.0, "Ge": 0.0, "Pm": 0.02}, "lowest_empty_state_shares": {"O": 0.48, "Si": 0.0, "Hf": 0.45, "Ge": 0.07, "Pm": 0.0}, "threshold_shift_V": 2.418, "largest_force_left_eV_per_angstrom": 0.113, "dopants": {"Ge": {"effective_coordination_number": 4.31, "oxygen_bond_angstrom": 1.791, "share_of_its_oxygens_on_Si": 0.23, "share_of_its_oxygens_on_Hf": 0.59}, "Pm": {"effective_coordination_number": 4.46, "oxygen_bond_angstrom": 2.334, "share_of_its_oxygens_on_Si": 0.7, "share_of_its_oxygens_on_Hf": 0.4}}, "Si_O_Si_bridges": 40, "oxygens_on_one_Si": 16, "O_O_bonds": 0}, "structure_from_the_learned_potentials": {"cell_angstrom": [10.5, 10.5, 29.0], "elements": "O O O O Si O O Si Si Si O O Si O O O O Si Si O O O O O Si Si O Si O O O O O Si Si Si O Si Si Si Si O O O O O O Si O O O O O O O O O O Si Si Si O O Si O O Si O O O Si O O O O O Hf O O Hf O O O O Hf O O O O O O O Hf O Hf O Hf O O Hf O O Hf Hf Hf Hf O Hf Hf O O Hf O O Hf O O O O O O Hf Hf O Hf O O O O O Hf Hf Hf O O Hf O Hf O O Hf O O O O Ge O Ge Ge O Ge O O O O O O O O Ge Pm O Pm O Ge O O", "tags": "10110100000110001001000101100101011111111000110110010101111011101001000121111222212212211111221112221112111221121212212121112112121222221221122211111111111111111111111", "positions_angstrom": [[2.181, 7.059, 10.194], [8.428, 9.501, 7.264], [1.097, 2.515, 9.585], [0.022, 6.314, 15.172], [6.46, 1.243, 5.787], [6.764, 4.484, 15.877], [7.334, 5.438, 5.504], [0.918, 10.482, 6.301], [5.293, 10.36, 8.032], [8.407, 6.592, 5.963], [3.147, 2.494, 5.87], [7.442, 0.684, 18.011], [5.48, 7.913, 12.465], [2.041, 4.934, 5.84], [6.105, 4.55, 7.754], [6.341, 0.931, 7.38], [5.073, 10.338, 9.617], [0.314, 2.493, 8.114], [7.405, 8.448, 7.959], [1.716, 9.965, 9.876], [0.814, 1.424, 7.024], [8.409, 8.034, 5.132], [5.873, 8.886, 7.571], [1.73, 6.224, 12.604], [0.693, 5.272, 6.708], [4.441, 8.316, 15.382], [5.913, 9.391, 11.97], [3.574, 0.929, 5.916], [9.287, 2.164, 8.507], [5.21, 2.67, 9.404], [3.861, 0.274, 7.391], [5.25, 7.467, 16.537], [2.281, 0.068, 5.403], [0.419, 9.455, 9.045], [2.437, 7.43, 11.748], [2.724, 3.212, 16.383], [4.974, 5.301, 9.859], [0.835, 6.66, 9.416], [8.901, 1.242, 9.767], [5.936, 3.218, 16.371], [2.063, 10.244, 11.427], [7.872, 6.982, 7.455], [10.147, 10.115, 5.353], [5.003, 0.852, 5.117], [5.199, 7.975, 14.062], [10.407, 7.97, 9.402], [0.218, 3.897, 7.373], [5.119, 0.071, 11.216], [1.317, 1.091, 11.924], [9.927, 5.966, 5.937], [1.153, 6.205, 7.936], [7.239, 3.698, 10.834], [7.592, 0.254, 5.127], [1.686, 8.837, 12.207], [3.555, 4.084, 7.881], [7.334, 1.173, 9.905], [4.003, 7.538, 11.901], [5.638, 1.534, 11.677], [0.575, 2.319, 11.153], [6.264, 4.364, 6.122], [6.399, 2.404, 10.516], [9.685, 10.362, 9.503], [0.029, 5.506, 10.244], [4.898, 4.13, 8.795], [9.522, 1.912, 11.11], [6.743, 2.852, 5.673], [3.355, 4.049, 6.255], [0.742, 3.625, 12.123], [0.94, 9.397, 7.505], [4.732, 4.597, 5.567], [8.635, 9.6, 5.654], [7.434, 8.237, 9.528], [4.563, 9.51, 22.067], [8.359, 5.781, 18.151], [0.361, 5.777, 18.152], [2.877, 7.811, 15.481], [7.016, 5.94, 19.859], [7.332, 0.764, 23.827], [2.034, 9.508, 21.861], [0.792, 2.511, 23.449], [7.331, 7.766, 23.839], [9.662, 0.135, 16.337], [7.331, 4.259, 23.833], [4.888, 4.264, 23.876], [1.581, 6.456, 16.312], [4.888, 7.758, 23.878], [4.567, 2.513, 22.062], [6.16, 3.162, 18.013], [8.334, 0.932, 20.23], [8.449, 7.586, 20.131], [1.159, 0.545, 18.027], [7.739, 6.72, 14.753], [6.036, 2.511, 23.456], [9.81, 9.51, 22.07], [4.407, 4.309, 18.622], [3.132, 4.274, 20.214], [6.891, 2.362, 19.783], [4.89, 0.763, 23.878], [7.283, 6.019, 21.878], [6.035, 9.51, 23.459], [3.092, 6.062, 18.102], [3.372, 7.384, 20.258], [9.569, 0.918, 18.251], [0.786, 6.011, 23.452], [1.656, 2.502, 19.788], [1.335, 9.77, 19.727], [5.728, 0.685, 20.107], [3.448, 7.761, 22.347], [6.031, 6.012, 23.459], [0.764, 7.783, 19.878], [0.389, 1.015, 20.217], [8.696, 7.762, 22.36], [1.99, 4.551, 15.927], [7.281, 9.512, 21.874], [4.518, 7.698, 18.615], [4.565, 6.013, 22.059], [10.144, 4.265, 23.88], [6.171, 1.822, 15.66], [2.085, 7.764, 23.825], [3.072, 0.892, 20.137], [9.812, 6.014, 22.066], [1.85, 6.044, 19.797], [7.305, 9.598, 19.651], [6.923, 9.839, 15.513], [3.451, 4.262, 22.344], [9.517, 9.542, 19.026], [8.402, 4.225, 20.123], [2.038, 2.513, 21.861], [5.66, 9.49, 18.226], [2.085, 4.258, 23.818], [7.006, 6.353, 16.469], [3.453, 0.761, 22.344], [8.699, 4.263, 22.359], [10.145, 0.762, 23.878], [9.814, 2.515, 22.066], [0.79, 9.508, 23.451], [4.539, 1.187, 17.584], [8.702, 0.762, 22.356], [2.085, 0.759, 23.815], [9.466, 8.75, 14.378], [9.739, 7.589, 18.405], [2.035, 6.017, 21.865], [10.142, 7.759, 23.883], [7.287, 2.517, 21.872], [0.754, 8.188, 17.185], [4.345, 0.227, 18.998], [5.68, 5.887, 18.285], [9.692, 4.478, 18.837], [0.376, 5.308, 11.962], [6.028, 7.795, 19.928], [5.858, 0.303, 16.585], [9.442, 6.125, 12.599], [4.348, 3.73, 16.427], [2.347, 1.876, 15.647], [5.801, 4.174, 20.175], [3.166, 9.367, 18.655], [2.624, 3.12, 18.061], [9.704, 2.932, 18.055], [0.573, 4.244, 20.022], [9.318, 6.979, 14.118], [7.15, 5.972, 10.206], [8.269, 8.113, 17.035], [1.736, 10.242, 15.935], [3.596, 10.479, 11.737], [8.564, 9.393, 15.758], [6.562, 6.828, 12.156], [4.362, 9.89, 15.793]]}, "structure_after_r2SCAN": {"cell_angstrom": [10.5, 10.5, 29.0], "elements": "O O O O Si O O Si Si Si O O Si O O O O Si Si O O O O O Si Si O Si O O O O O Si Si Si O Si Si Si Si O O O O O O Si O O O O O O O O O O Si Si Si O O Si O O Si O O O Si O O O O O Hf O O Hf O O O O Hf O O O O O O O Hf O Hf O Hf O O Hf O O Hf Hf Hf Hf O Hf Hf O O Hf O O Hf O O O O O O Hf Hf O Hf O O O O O Hf Hf Hf O O Hf O Hf O O Hf O O O O Ge O Ge Ge O Ge O O O O O O O O Ge Pm O Pm O Ge O O", "tags": "10110100000110001001000101100101011111111000110110010101111011101001000121111222212212211111221112221112111221121212212121112112121222221221122211111111111111111111111", "positions_angstrom": [[2.28, 6.978, 10.208], [8.428, 9.501, 7.264], [1.138, 2.465, 9.561], [0.18, 5.913, 15.409], [6.46, 1.243, 5.787], [6.905, 3.969, 16.141], [7.334, 5.438, 5.504], [0.918, 10.482, 6.301], [5.293, 10.36, 8.032], [8.407, 6.592, 5.963], [3.147, 2.494, 5.87], [7.624, 0.219, 18.359], [5.578, 7.852, 12.535], [2.041, 4.934, 5.84], [6.105, 4.55, 7.754], [6.341, 0.931, 7.38], [5.128, 10.315, 9.643], [0.314, 2.493, 8.114], [7.405, 8.448, 7.959], [1.806, 9.892, 9.856], [0.814, 1.424, 7.024], [8.409, 8.034, 5.132], [5.873, 8.886, 7.571], [1.822, 6.167, 12.642], [0.693, 5.272, 6.708], [4.592, 7.838, 15.56], [5.909, 9.38, 12.11], [3.574, 0.929, 5.916], [9.287, 2.164, 8.507], [5.214, 2.677, 9.43], [3.861, 0.274, 7.391], [5.409, 6.936, 16.691], [2.281, 0.068, 5.403], [0.463, 9.447, 9.052], [2.544, 7.352, 11.754], [2.857, 2.683, 16.669], [4.945, 5.319, 9.852], [0.905, 6.647, 9.431], [8.939, 1.249, 9.779], [6.086, 2.699, 16.63], [2.131, 10.169, 11.404], [7.872, 6.982, 7.455], [10.147, 10.115, 5.353], [5.003, 0.852, 5.117], [5.294, 7.766, 14.176], [10.492, 7.962, 9.469], [0.218, 3.897, 7.373], [5.174, 0.048, 11.245], [1.307, 0.968, 11.894], [9.927, 5.966, 5.937], [1.153, 6.205, 7.936], [7.22, 3.739, 10.83], [7.592, 0.254, 5.127], [1.803, 8.76, 12.208], [3.555, 4.084, 7.881], [7.374, 1.188, 9.932], [4.103, 7.452, 11.985], [5.7, 1.516, 11.696], [0.651, 2.239, 11.123], [6.264, 4.364, 6.122], [6.424, 2.414, 10.518], [9.754, 10.375, 9.546], [0.116, 5.488, 10.282], [4.898, 4.13, 8.795], [9.569, 1.96, 11.107], [6.743, 2.852, 5.673], [3.355, 4.049, 6.255], [0.968, 3.519, 12.096], [0.94, 9.397, 7.505], [4.732, 4.597, 5.567], [8.635, 9.6, 5.654], [7.422, 8.192, 9.527], [4.732, 8.972, 22.348], [8.537, 5.234, 18.429], [0.535, 5.24, 18.433], [3.022, 7.339, 15.713], [7.186, 5.407, 20.122], [7.501, 0.225, 24.107], [2.204, 8.97, 22.142], [0.961, 1.972, 23.73], [7.501, 7.228, 24.119], [9.845, -0.416, 16.645], [7.501, 3.721, 24.114], [5.058, 3.726, 24.156], [1.742, 5.954, 16.517], [5.058, 7.22, 24.159], [4.737, 1.974, 22.343], [6.352, 2.65, 18.272], [8.511, 0.384, 20.544], [8.626, 7.044, 20.413], [1.343, -0.019, 18.332], [7.915, 6.205, 14.989], [6.206, 1.972, 23.736], [9.98, 8.971, 22.35], [4.581, 3.785, 18.88], [3.319, 3.744, 20.497], [7.078, 1.808, 20.033], [5.059, 0.224, 24.159], [7.452, 5.481, 22.158], [6.205, 8.972, 23.74], [3.265, 5.554, 18.367], [3.566, 6.844, 20.531], [9.747, 0.374, 18.532], [0.956, 5.472, 23.732], [1.813, 1.969, 20.067], [1.496, 9.217, 20.006], [5.896, 0.154, 20.421], [3.618, 7.222, 22.627], [6.201, 5.473, 23.74], [0.932, 7.232, 20.172], [0.562, 0.47, 20.509], [8.865, 7.224, 22.641], [2.132, 4.034, 16.213], [7.451, 8.974, 22.154], [4.691, 7.171, 18.865], [4.735, 5.474, 22.34], [10.314, 3.726, 24.161], [6.283, 1.293, 15.928], [2.254, 7.225, 24.106], [3.249, 0.374, 20.433], [9.981, 5.476, 22.346], [2.033, 5.509, 20.06], [7.485, 9.062, 19.928], [7.07, 9.326, 15.847], [3.621, 3.723, 22.624], [9.679, 8.997, 19.312], [8.586, 3.699, 20.418], [2.208, 1.975, 22.142], [5.841, 8.976, 18.499], [2.255, 3.719, 24.099], [7.173, 5.839, 16.677], [3.623, 0.222, 22.625], [8.869, 3.724, 22.639], [10.314, 0.224, 24.159], [9.984, 1.976, 22.347], [0.96, 8.97, 23.731], [4.712, 0.692, 17.917], [8.872, 0.224, 22.636], [2.254, 0.22, 24.095], [9.574, 8.288, 14.613], [9.915, 7.052, 18.661], [2.205, 5.479, 22.146], [10.312, 7.22, 24.163], [7.457, 1.978, 22.152], [0.97, 7.668, 17.507], [4.523, -0.301, 19.306], [5.841, 5.382, 18.557], [9.869, 3.954, 19.126], [0.548, 5.18, 11.942], [6.205, 7.269, 20.191], [5.951, -0.213, 16.844], [9.588, 5.739, 12.781], [4.491, 3.192, 16.732], [2.49, 1.317, 15.986], [5.981, 3.632, 20.435], [3.346, 8.842, 18.969], [2.756, 2.617, 18.351], [9.915, 2.383, 18.394], [0.744, 3.728, 20.331], [9.471, 6.528, 14.29], [7.038, 5.979, 10.174], [8.457, 7.577, 17.29], [1.94, 9.692, 16.3], [3.642, 10.485, 11.75], [8.721, 8.889, 16.017], [6.709, 6.825, 12.201], [4.465, 9.374, 16.144]]}, "notes_on_the_results": {"known_limit": "Where our DFT code holds a lanthanide's 4f shell in the core, it uses pslibrary's PAW files with an added f projector. That projector was set by agreement with VASP, so a repeat in VASP isn't wholly independent. "}, "run_times": ["melt and quench of 2 cells with the learned potential PET-MAD, 64 runs (167 atoms): 2,065 to 4,726 s each on 4 vCPUs (AMD EPYC, Intel Xeon).", "r²SCAN relaxation in our DFT code, 127 runs (167 atoms): 105 to 1,175 s each on 16 vCPUs (AMD EPYC, Intel Xeon).", "HSE06 single point in our DFT code, 4 runs (167 atoms): 451 to 855 s each on 16 vCPUs (AMD EPYC)."]}